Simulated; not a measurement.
{"formula": "Y2Rh4Cu2B", "space_group": "I4/mmm", "property": "Bader charges", "method": {"name": "r²SCAN, with Bader's analysis of the density", "program": "our DFT code", "known_error": "In our tests on over 100 crystals, our DFT code's and VASP's mean charges of an element differed by 0.01 e in the median, and by about 0.3 e at most, in perchlorates, where our DFT code's match a calculation with all the electrons."}, "notes": ["A Bader charge is not an oxidation state: in a salt it's usually smaller, and in an alloy it also counts how the atoms share the space.", "Our own script averages the atoms' charges, and gives any maximum of the density on a bond between two like atoms of a non-metal or metalloid to those atoms.", "Electrons between the atoms, as in an electride, count as an atom's unless the density has a maximum there."], "structure": {"cell": {"a": 5.851, "c": 7.777}, "sites": [["Y", "4d", 0, 0.5, 0.25], ["Rh", "8h", 0.2523, 0.2523, 0], ["Cu", "4e", 0, 0, 0.2704], ["B", "2a", 0, 0, 0]], "relaxed_in": "r²SCAN", "starting_structure": "a calculated one from the Alexandria database"}, "values": {"mean_charges_e": {"Y": 1.67, "Rh": -0.77, "Cu": -0.12, "B": -0.03}, "mean_basin_volumes_Å3": {"Y": 13.0, "Rh": 18.4, "Cu": 13.3, "B": 7.1}}, "ground_state": {"method": "r²SCAN", "program": "our DFT code", "energy_above_hull_meV_per_atom": 0, "magnetic_order": "none"}, "run_times": {"this_property": ["Our DFT code, r²SCAN single point with Bader charges (9 atoms, 9×9×9 k-mesh): 23 s on 4 vCPUs (AMD EPYC)."]}}